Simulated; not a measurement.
{"formula": "AgGaSe2", "space_group": "I-42d", "property": "phonon spectrum", "method": {"name": "harmonic phonons by finite displacements in r²SCAN", "program": "The DFT code for the forces and phonopy 4.13 for the interpolation, with our own scripts for the force constants and sums", "known_error": "In our tests of r²SCAN on insulators without moments, the highest optical frequency at Γ, without any longitudinal shift, was typically 1.3% from the measured one (91 crystals) and the entropy at 298 K 1.2% (62), with nine in ten within about 6 and 4%, but one soft polar mode was 30% too low."}, "notes": ["The force constants are from frozen waves at 4 distinct wavevectors, on a superlattice that is at least 12 Å across.", "The LO–TO splitting is from Born charges and ε∞ found by perturbation theory with r²SCAN.", "The optical frequencies at Γ are without the shift of the longitudinal modes.", "The sums over the modes are given whether or not the crystal survives to each temperature, and leave out anharmonicity and thermal expansion.", "An instability between the calculated wavevectors could be missed, as could a weak one to a uniform strain.", "The Debye temperature is that of a Debye spectrum with the same mean frequency, and can lie far from the usual one, which rests on the sound waves.", "The dispersion's lines are in the reciprocal axes of the conventional cell, and run from Γ up to the wave that doubles the primitive cell. A point with * is interpolated, which is least sure for the lowest branches, and can make a real mode imaginary. At ζ = 0 the longitudinal modes have their shift for that direction.", "Wavevectors q are in the reciprocal axes of the conventional cell.", "The remaining notes are on the crystal's structure and ground state.", "r²SCAN puts Cu's and Ag's filled d levels too high, so such a compound's gap is typically 0.6 to 1.1 eV too narrow, and can close."], "structure": {"cell": {"a": 6.016, "c": 10.995}, "sites": [["Ag", "4a", 0, 0, 0], ["Ga", "4b", 0, 0, 0.5], ["Se", "8d", 0.2823, 0.25, 0.125]], "relaxed_in": "r²SCAN", "starting_structure": "a measured one from the Crystallography Open Database"}, "values": {"has_imaginary_modes": false, "highest_frequency_cm-1": 263, "optical_frequencies_at_gamma_cm-1": [25, 25, 54, 55, 81, 81, 130, 130, 147, 152, 154, 154, 154, 172, 203, 233, 237, 237, 238, 240, 240], "highest_longitudinal_frequency_at_gamma_cm-1": 263, "frequencies_at_zone_boundary_cm-1": {"q = (0, 0, 1)": [26, 26, 45, 45, 48, 48, 67, 67, 107, 107, 132, 132, 151, 151, 151, 151, 188, 188, 237, 237, 251, 251, 251, 251], "q = (1/2, 0, 1/2)": [28, 34, 40, 46, 56, 63, 71, 77, 101, 108, 124, 130, 134, 153, 160, 162, 179, 196, 234, 234, 240, 244, 250, 256], "q = (1/2, 1/2, 0)": [31, 31, 39, 39, 45, 45, 72, 72, 111, 111, 136, 136, 148, 148, 152, 152, 191, 191, 237, 237, 243, 243, 247, 247]}, "dispersion_cm-1": {"(ζ, 0, 0)": {"ζ = 0": [0, 0, 0, 25, 25, 54, 55, 81, 81, 130, 132, 147, 152, 154, 154, 156, 172, 203, 233, 237, 238, 240, 240, 263], "ζ = 1/4*": [20, 27, 30, 34, 47, 57, 58, 78, 79, 122, 128, 141, 145, 153, 159, 161, 174, 200, 233, 233, 240, 242, 244, 260], "ζ = 1/2*": [33, 37, 37, 44, 58, 63, 66, 78, 93, 112, 124, 133, 134, 153, 160, 162, 180, 195, 234, 235, 240, 246, 247, 256], "ζ = 3/4*": [30, 35, 44, 44, 49, 54, 68, 74, 108, 112, 126, 128, 139, 151, 155, 160, 185, 190, 237, 239, 243, 247, 250, 253], "ζ = 1": [26, 26, 45, 45, 48, 48, 67, 67, 107, 107, 132, 132, 151, 151, 151, 151, 188, 188, 237, 237, 251, 251, 251, 251]}, "(ζ, ζ, 0)": {"ζ = 0": [0, 0, 0, 25, 25, 54, 55, 81, 81, 130, 132, 147, 152, 154, 154, 156, 172, 203, 233, 237, 238, 240, 240, 263], "ζ = 1/8*": [16, 18, 29, 30, 36, 56, 56, 79, 80, 126, 129, 146, 146, 151, 158, 161, 173, 202, 233, 237, 238, 241, 241, 262], "ζ = 1/4*": [24, 31, 34, 36, 57, 58, 68, 76, 78, 118, 126, 141, 145, 149, 160, 162, 176, 199, 234, 236, 239, 242, 244, 258], "ζ = 3/8*": [31, 33, 35, 38, 51, 53, 70, 74, 97, 115, 131, 138, 144, 148, 157, 158, 183, 196, 236, 236, 240, 244, 246, 252], "ζ = 1/2": [31, 31, 39, 39, 45, 45, 72, 72, 111, 111, 136, 136, 148, 148, 152, 152, 191, 191, 237, 237, 243, 243, 247, 247]}, "(0, 0, ζ)": {"ζ = 0": [0, 0, 0, 25, 25, 54, 55, 81, 81, 130, 130, 152, 154, 154, 154, 157, 172, 203, 233, 237, 237, 240, 240, 262], "ζ = 1/4*": [10, 10, 26, 27, 27, 54, 55, 80, 80, 130, 130, 150, 152, 153, 153, 156, 174, 201, 236, 237, 237, 241, 241, 261], "ζ = 1/2*": [19, 19, 34, 34, 42, 51, 64, 76, 76, 131, 131, 140, 151, 153, 153, 154, 178, 197, 237, 237, 241, 245, 245, 258], "ζ = 3/4*": [24, 24, 43, 43, 45, 48, 71, 71, 86, 125, 132, 132, 150, 151, 151, 152, 183, 193, 237, 237, 246, 249, 249, 255], "ζ = 1": [26, 26, 45, 45, 48, 48, 67, 67, 107, 107, 132, 132, 151, 151, 151, 151, 188, 188, 237, 237, 251, 251, 251, 251]}}, "density_of_states": {"bin_width_cm-1": 20, "percent_of_modes": [0, 13, 11, 9, 2, 5, 10, 14, 4, 6, 0, 11, 13, 0]}, "mean_frequency_cm-1": 138, "mean_frequency_by_element_cm-1": {"Ag": 72, "Ga": 172, "Se": 153}, "debye_temperature_of_the_mean_frequency_K": 264, "widest_gap_cm-1": 30, "branch_groups": [{"branches": 16, "range_cm-1": [0, 162], "kinetic_energy_percent": {"Se": 46, "Ag": 37, "Ga": 17}}, {"branches": 2, "range_cm-1": [172, 203], "kinetic_energy_percent": {"Se": 93}}, {"branches": 6, "range_cm-1": [233, 263], "kinetic_energy_percent": {"Ga": 53, "Se": 47}}], "zero_point_energy_meV_per_atom": 25.6, "vibrational_free_energy_meV_per_atom": {"50 K": 24, "100 K": 17, "200 K": -9, "298 K": -46, "600 K": -204, "1000 K": -473}, "vibrational_entropy_J_per_K_mol_atoms": {"50 K": 7.8, "100 K": 17.6, "200 K": 31.7, "298 K": 41.0, "600 K": 58.0, "1000 K": 70.7}, "isochoric_heat_capacity_J_per_K_mol_atoms": {"50 K": 10.3, "100 K": 17.7, "200 K": 22.5, "298 K": 23.8, "600 K": 24.6, "1000 K": 24.8}, "isochoric_specific_heat_at_298_K_J_per_g_K": 0.284, "mean_on_site_force_constant_N_per_m": {"Ag": 47, "Ga": 148, "Se": 130}, "rms_displacement_along_one_axis_at_298_K_Å": {"Ag": 0.182, "Ga": 0.115, "Se": 0.124}, "rms_displacement_along_one_axis_at_0_K_Å": {"Ag": 0.056, "Ga": 0.045, "Se": 0.045}, "rms_displacement_by_axis_at_298_K_Å": {"Ag": {"c": 0.185, "perpendicular to c": 0.18}, "Ga": {"c": 0.114, "perpendicular to c": 0.115}, "Se": {"c": 0.134, "perpendicular to c": 0.118}}}, "measured": ["The measured highest infrared-active phonon that isn't an LO mode is 252 cm⁻¹, by infrared spectroscopy (Camassel et al., Physical Review B, 1990).", "A measured frequency includes anharmonicity, which a harmonic one leaves out, and a mode that the measurement doesn't see can lie higher.", "Measured: Debye temperature 156 K (chalcopyrite).", "Measured: highest zone-centre phonon 254.8 cm⁻¹ (Raman scattering).", "Measured: standard entropy 159.6 J/(mol K), or 39.9 J/(K·mol of atoms) (298 K, EMF).", "Measured: standard entropy 159.6 J/(mol K) (298 K, EMF)."], "ground_state": {"method": "r²SCAN", "program": "dft", "energy_above_hull_meV_per_atom": 0, "magnetic_order": "none"}, "notes_on_the_results": {"notes": ["The zone's boundary is listed only where a wave doubles the cell. The softest mode there has 68% of its kinetic energy on Ag and 31% on Se, and moves the atoms mostly perpendicular to c. Ag moves furthest."]}, "run_times": {"this_property": ["r²SCAN single point (8 atoms, 256 k-points): 19 s on 4 vCPUs (AMD EPYC).", "r²SCAN single point, 31 runs: from 12 s (8 atoms, 256 k-points) to 41 s (16 atoms, 128 k-points) on 16 vCPUs (AMD EPYC), summing to 14 min.", "r²SCAN DFPT permittivity and Born charges with their ground state (8 atoms, 5×5×5 k-mesh, further k-points of its own for the field's response): 75 s on 4 vCPUs (Intel Xeon 6975P-C).", "phonopy, phonon spectrum and thermal properties from given force constants (8 atoms): 2 s on 4 vCPUs (AMD EPYC).", "phonopy, phonon density of states from given force constants (8 atoms): 2 s on 4 vCPUs (AMD EPYC).", "phonopy, phonon dispersion from given force constants (8 atoms): 2 s on 4 vCPUs (AMD EPYC).", "Together these used 3.8 vCPU-hours."]}}